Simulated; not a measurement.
{"property": "capture of carriers at a defect's level", "host": "bixbyite In₂O₃", "formula": "In2O3", "space_group": "Ia-3", "defect": "Mg on a site of In next to Ti on a site of In", "symbol": "Mg_In–Ti_In", "level": "(+1/0)", "lies_on": "site 1 of In's 2 kinds (6 O at a mean 2.18 Å in the crystal) and site 2 of In's 2 kinds (6 O at a mean 2.19 Å in the crystal)", "series": ["Capture at the levels of Mg_In–Ti_In in bixbyite In₂O₃", "Capture at the (+1/0) level of Mg_In in bixbyite In₂O₃, alone and with a neighbouring defect", "Capture at the (+1/0) level of Ti_In in bixbyite In₂O₃, alone and with a neighbouring defect"], "method": "Every value is calculated by DFT, and not measured, in our plane-wave PAW DFT code. Each is under its method's name: the screened hybrid HSE06; DD-r²SCAN, which is r²SCAN with a share of 1/ε∞ = 0.232 of unscreened exact exchange; the middle-range hybrid HISS; or plain r²SCAN, whose gap is too narrow. The cell has 160 sites, on r²SCAN's lattice, with one mean-value k-point and smooth cutoffs centred on 510 eV (HSE06 and HISS) and 540 eV (DD-r²SCAN and r²SCAN). Each charge's start came from a search of many sites, shapes and spins in r²SCAN and HSE06, on an earlier build. HSE06 relaxed those starts. To find two states that a downhill path joins, one charge's structure is then given the other charge and relaxed. Each method relaxed both states at those spins, and followed each along the line through the minima, with closed shells kept unpolarised. Lower electronic states were searched for at both minima's structures, and not at the other points. The points take a looser SCF tolerance than the default, which moved a test's energy by under 0.2 meV. Where the carrier leaves its orbital on the defect, the difference of the two curves is extended as a straight line. Levels have Kumagai and Oba's correction (Phys. Rev. B 89, 195205), and count from that method's own band edges. The ions beyond the cell are added, as a second vibration that a point charge displaces, to the relaxation energies, Huang–Rhys factors, light, barriers and cross-sections. Cross-sections follow Alkauskas, Yan and Van de Walle (Phys. Rev. B 90, 075202), on each method's anharmonic curves. All take HSE06's electron–phonon coupling with the bands within 26 meV of the edge, uncorrected for the cell's charge, and a point charge's Sommerfeld factor at HSE06's harmonic mean mass. That analysis is by our own code. There is no spin–orbit coupling, dispersion term, vibrational entropy or narrowing of the gap by vibrations.", "lab_check": {"result": "This kind missed most of the marks that were set before it was compared with measurements. Only its levels passed. The figures are HSE06's, mostly for Si, Ge and GaN, and no gate oxide or silicon nitride was checked.", "levels": "Passed in HSE06 and DD-r²SCAN, and missed in the other two. 55 of 57 were found, and missed by 0.13 eV on average (10% of the gap), and by up to 0.67. DD-r²SCAN's missed by 0.13, HISS's by 0.18 and r²SCAN's by 0.28. Differences within a host missed by 0.14 eV, which is 90% of their mean size, though those over 0.2 eV had the right sign in 93% of pairs. The only three in oxides (Ga₂O₃ and ZnO) were all about 0.4 eV too shallow (34 to 71% of their depth). HSE06's gaps of GaN and AlN are 8% too narrow, and the other hybrids' 5 to 16% too wide. Oxides' gaps may be further off.", "relaxation_energies": "Missed. 20 were too large by 0.17 eV on average (53% of the measured mean), as an offset and not a factor, and the other hybrids' were larger still. In GaN about 0.07 eV of that comes from how the measured ones are defined. Changes within a host were good to 28%, and those over 0.1 eV had the right sign in 96% of pairs. Ten phonon energies were 37% too low, largely as they leave out the ions beyond the cell.", "light": "Missed. All 16 energies were too low, by 0.45 eV on average (17%; DD-r²SCAN's missed by 12% and HISS's by 11%) and by up to 1.3 in ZnO, though changes over 0.2 eV within a host all had the right sign. Ten widths in GaN were within 11% on average, but their order was unreliable.", "cross_sections": "Missed badly. 30 of 44 got a value. The 16 that release under three times their relaxation energy were off by a median factor of 10, and by up to 10⁵. The other 14 were off by a median factor of about 6,000, and by up to 10¹⁰ or more, nearly all too low, as were all 7 at attractive centres.", "barriers": "Missed. The cross-sections' own had a value for only 11, which missed by 0.02 eV on average, or as much as their size. Of the 16 classical barriers on the curves, 8 were under 0.1 eV, and the rest were 0.12 to 2.3 eV. So a high barrier or a small cross-section here doesn't show that the real capture is slow."}, "known_error": "A random sample, of 69 levels of 25 defects, was repeated in HSE06 in a cell about twice as large, at one k-point. In gaps over 2 eV the levels moved by 0.3% of the gap on average, the relaxation energies by 1.5% of their mean and the barriers by 5% of theirs. In narrower gaps those were 1.3%, 7% and 27%, the last mostly in a few cases. Cross-sections typically moved under twofold, but at worst by over 10⁵ (in Ge). By the later, fuller set of those repeats, about one in nine distances between the minima, and one in seven Huang–Rhys factors, moved by 10% or more. Searching 26 crossings in all coordinates changed their barriers by about 20% of their mean, and lowered 5 by over 0.1 eV. In a small cell, VASP's HSE06 repeated 172 sums of the two relaxation energies to 0.3% of their mean in the wider gaps, and to 0.5% in the narrower. In one more it ended in another electronic state, and was 55% higher. A barrier that rests on an extended curve is rough. Searching 61 defects again, with three times the random moves, found a lower state at 7 of their 183 stable charges (4%).", "definitions": "Q is the mass-weighted distance along the straight line from the higher charge's minimum (x = 0) to the lower's (x = 1). A charge's relaxation energy is its energy at the other's structure above its own minimum. Its phonon energy is from the cell's curvature along Q about that minimum, and its Huang–Rhys factor counts the phonons in its relaxation. A barrier on the curves is the least classical energy at which the two states meet, with the carrier at its band's edge. Tunnelling or a crossing off the line can make a real activation energy far lower, and a repulsive centre's field adds to it. Marcus's is (released − λ)²/4λ, for the mean relaxation energy λ, where the two are within twofold. A capture is inverted if it releases more than the final charge's relaxation energy. Light's energies are vertical ones, between the level and that band's edge. They're given where they lie in the gap and both charges keep the carrier on the defect, and don't show that it glows. A width is at half height, for a Gaussian. It takes one vibration along the line for all those in the cell, and so is narrower than they would give wherever soft and stiff ones both take part. A cross-section is for direct capture by many phonons alone, into one final structure, and is the coefficient over √(3kT/m), with the density-of-states mass. It leaves out capture through excited or hydrogen-like states, other vibrations, Auger capture and light, so a real one can be far larger. The carrier is taken to be in its band, though many oxides trap holes by themselves. A host's atom between the sites, with an empty site beside it, has sometimes just swung aside by about 1 Å, with its bonds whole. A small v is a vacancy.", "notes_with_values_in_HSE06_unless_they_name_another_method": ["In this host HSE06 traps a hole with no defect, about 0.12 eV from its band's edge. So a defect binds one only by as much as its level is deeper than that.", "Some of these results are doubtful; see the notes after them."], "band_gap_eV": {"HSE06": 2.6, "DD-r²SCAN": 3.52, "HISS": 3.55, "r²SCAN": 1.67}, "level_above_valence_band_eV": {"HSE06": 0.49, "DD-r²SCAN": 0.98, "HISS": 0.92, "r²SCAN": -0.12}, "distance_between_the_minima_u½Å": {"HSE06": 2.72, "DD-r²SCAN": 2.89, "HISS": 3.02, "r²SCAN": 2.2}, "longest_move_of_an_atom_Å": {"HSE06": 0.26, "DD-r²SCAN": 0.21, "HISS": 0.22, "r²SCAN": 0.17}, "part_of_each_relaxation_energy_from_ions_beyond_the_cell_eV": 0.22, "states": [{"charge": 1, "net_spin_μB": 1, "structure_in_HSE06": "One Mg lies on a 6-fold site of In, with 6 O at 2.08 to 2.47 Å. One Ti lies on a 6-fold site of In, with 6 O at 1.92 to 2.06 Å. Those two atoms are 4.02 Å apart.", "relaxation_is_a_rough_one_from_an_extended_curve_in": "HSE06, DD-r²SCAN, HISS and r²SCAN", "relaxation_energy_eV": {"HSE06": 0.93, "DD-r²SCAN": 1.14, "HISS": 1.32, "r²SCAN": 0.76}, "phonon_energy_meV": {"HSE06": 34, "DD-r²SCAN": 33, "HISS": 34, "r²SCAN": 24}, "Huang_Rhys_factor": {"HSE06": 24.0, "DD-r²SCAN": 31.0, "HISS": 36.0, "r²SCAN": 25.0}}, {"charge": 0, "net_spin_μB": 0, "structure_in_HSE06": "One Mg lies on a 6-fold site of In, with 6 O at 2.12 to 2.39 Å. One Ti lies on a 6-fold site of In, with 6 O at 1.85 to 2.23 Å. Those two atoms are 3.83 Å apart.", "relaxation_energy_eV": {"HSE06": 1.53, "DD-r²SCAN": 1.47, "HISS": 1.56, "r²SCAN": 1.05}, "phonon_energy_meV": {"HSE06": 39, "DD-r²SCAN": 37, "HISS": 37, "r²SCAN": 38}, "Huang_Rhys_factor": {"HSE06": 37.0, "DD-r²SCAN": 37.0, "HISS": 39.0, "r²SCAN": 25.0}}], "electron_capture": {"reaction": "Mg_In–Ti_In(+1) + e⁻ → Mg_In–Ti_In(0)", "centre": "attractive", "energy_released_eV": {"HSE06": 2.12, "DD-r²SCAN": 2.54, "HISS": 2.62, "r²SCAN": 1.79}, "barrier_on_the_curves_eV": {"HSE06": 0.04, "r²SCAN": 0.07}, "Marcus's_barrier_eV": {"HSE06": 0.16, "DD-r²SCAN": 0.29, "HISS": 0.24, "r²SCAN": 0.22}, "emitted_light_eV": {"HSE06": 0.58, "DD-r²SCAN": 1.07, "HISS": 1.06, "r²SCAN": 0.74}, "its_width_at_0_K_eV": {"DD-r²SCAN": 0.57, "HISS": 0.58}, "doubts_on_the_cross_section": "In HSE06 the curves cross close to the minimum at which the coupling was taken, where a coupling that is linear in the move vanishes, so the cross-section may be off tenfold or more, mostly by being too small. An attractive centre often captures much faster through its hydrogen-like states.", "direct_multiphonon_cross_section_at_300_K_cm²": {"HSE06": 1.9e-16, "DD-r²SCAN": 1.1e-17, "HISS": 1.3e-17, "r²SCAN": 1.5e-16}, "its_range_among_the_hybrids_in_decades": 1.2, "in_HSE06": {"coupling_eV_per_u½Å": 0.022, "coupling_taken_at": "Mg_In–Ti_In(+1)", "Sommerfeld_factor_at_300_K": 7.3, "coefficient_at_300_K_cm³_per_s": 4.8e-09, "cross_section_cm²": {"150 K": 2.4e-16, "450 K": 1.7e-16}, "its_activation_energy_near_300_K_eV": -0.01}}, "hole_capture": {"reaction": "Mg_In–Ti_In(0) + h⁺ → Mg_In–Ti_In(+1)", "centre": "neutral", "energy_released_eV": {"HSE06": 0.49, "DD-r²SCAN": 0.98, "HISS": 0.92, "r²SCAN": -0.12}, "barrier_rests_on_an_extended_curve_in": "HSE06, DD-r²SCAN, HISS and r²SCAN", "barrier_on_the_curves_eV": {"HSE06": 0.08, "DD-r²SCAN": 0.01, "HISS": 0.04}, "Marcus's_barrier_eV": {"HSE06": 0.11, "DD-r²SCAN": 0.02, "HISS": 0.05, "r²SCAN": 0.29}, "absorbed_light_that_frees_the_carrier_eV": {"HSE06": 2.02, "DD-r²SCAN": 2.45, "HISS": 2.49, "r²SCAN": 0.93}, "direct_multiphonon_cross_section_at_300_K_cm²": {"HSE06": 5.2e-16, "DD-r²SCAN": 6.2e-15, "HISS": 2e-15, "r²SCAN": 1.1e-19}, "its_range_among_the_hybrids_in_decades": 1.1, "in_HSE06": {"coupling_eV_per_u½Å": 0.013, "coupling_taken_at": "Mg_In–Ti_In(+1)", "Sommerfeld_factor_at_300_K": 1.0, "coefficient_at_300_K_cm³_per_s": 2.7e-09, "cross_section_cm²": {"150 K": 3.1e-16, "450 K": 7e-16}, "its_activation_energy_near_300_K_eV": 0.02}}, "agreement_between_methods": {"the_level_lies": {"in the gap's lower half": "HSE06, DD-r²SCAN and HISS", "outside the gap": "r²SCAN"}, "the_lower_barrier_on_the_curves_is": {"neither, within 0.05 eV or both too high": "HSE06", "the hole's": "DD-r²SCAN and HISS", "the electron's": "r²SCAN"}, "the_electron's_capture_is": {"inverted": "HSE06, DD-r²SCAN, HISS and r²SCAN"}, "the_hole's_capture_is": {"not inverted": "HSE06, DD-r²SCAN, HISS and r²SCAN"}, "range_of_λ_among_the_hybrids_as_percent_of_its_mean": 16}, "atoms_in_HSE06": {"orbital_that_takes_the_carrier": "By Löwdin's projections at x = 0.5 and one k-point, which can make like atoms differ, it has 47% on O1 (mostly p), 24% on O2 (mostly p) and 7% on O6 (mostly p), and 3% on the half of the atoms that is furthest from the defect.", "bonds_and_near_distances_that_change_most_Å_from_+1_to_0": ["O1–O2 2.24 → 2.66", "In3–O1 2.633 → 2.286", "In2–O2 2.495 → 2.271", "O5–Ti1 2.054 → 2.231", "O6–Ti1 2.060 → 2.169", "In1–O6 2.256 → 2.163", "O1–Mg1 2.471 → 2.389"], "columns": "atom | place at x = 0, in Å from the defect's middle | move to x = 1, in Å | moments at x = 0 and 1, in μB | Bader charges likewise", "nearest_atoms": ["Mg1 | 1.52 -0.02 1.31 | -0.04 0.03 -0.01 | 0.00 0.00 | 1.76 1.76", "Ti1 | -1.52 0.02 -1.31 | 0.16 0.04 0.05 | -0.04 0.00 | 2.41 2.41", "O1 | 0.06 0.78 -0.51 | -0.08 0.14 0.20 | 0.60 0.00 | -0.95 -1.29", "O2 | 0.03 -0.73 -2.17 | -0.04 -0.10 -0.14 | 0.31 0.00 | -1.13 -1.30", "O3 | -2.12 -1.18 0.13 | 0.06 0.01 -0.01 | 0.00 0.00 | -1.30 -1.30", "O4 | -2.12 1.25 -2.72 | 0.07 0.01 0.04 | 0.00 0.00 | -1.30 -1.30", "O5 | -2.57 -1.34 -2.44 | -0.06 0.00 -0.01 | 0.01 0.00 | -1.31 -1.32", "O6 | -2.49 1.41 -0.13 | -0.14 0.00 0.01 | 0.04 0.00 | -1.30 -1.32", "O7 | 2.80 -0.93 2.68 | 0.00 0.01 -0.01 | 0.00 0.00 | -1.38 -1.37", "O8 | 2.42 -1.37 -0.06 | -0.03 0.01 -0.01 | 0.00 0.00 | -1.36 -1.37", "O9 | 0.49 1.42 2.50 | 0.01 0.01 0.05 | 0.01 0.00 | -1.36 -1.37", "O10 | 2.79 1.38 0.30 | 0.01 0.00 0.01 | 0.00 0.00 | -1.36 -1.37", "O11 | 0.04 -1.30 2.19 | 0.00 0.00 0.01 | 0.00 0.00 | -1.36 -1.36", "In1 | -3.62 0.04 1.26 | 0.00 0.01 -0.02 | 0.00 0.00 | 1.98 1.97", "In2 | -1.11 -2.18 -3.85 | 0.01 0.03 0.04 | 0.01 0.00 | 1.96 1.97", "In3 | -1.09 2.25 1.34 | 0.02 -0.06 -0.07 | 0.01 0.00 | 1.95 1.97"]}, "curves_in_HSE06": {"columns": "x | Q in u½Å | the cell's energy in eV above its own minimum, of Mg_In–Ti_In(+1) | of Mg_In–Ti_In(0). Brackets mark a point that the curve leaves out, as one charge's electrons are changing their state there or before it, and a dash one that wasn't obtained.", "points": ["-1.36 | -3.69 | (2.519) | –", "-1.04 | -2.83 | 1.430 | (4.812)", "-0.72 | -1.95 | 0.629 | (3.869)", "-0.39 | -1.07 | 0.174 | 2.575", "0.00 | 0.00 | 0.000 | 1.313", "0.25 | 0.68 | 0.059 | 0.738", "0.50 | 1.36 | 0.216 | 0.329", "0.75 | 2.04 | 0.422 | 0.083", "1.00 | 2.72 | (0.512) | 0.000", "1.32 | 3.60 | (0.654) | 0.148", "1.65 | 4.48 | (1.112) | 0.620", "1.96 | 5.32 | (1.907) | 1.432", "2.25 | 6.13 | (3.105) | 2.647"]}, "host_crystal": {"primitive_cell_Å": ["5.0785 5.0785 5.0785", "5.0785 -5.0785 -5.0785", "-5.0785 5.0785 -5.0785"], "supercell_matrix": [[-1, 1, 0], [-1, -1, -2], [-1, -2, -1]], "nearest_image_Å": 14.4, "means_over_directions_in_r²SCAN": {"optical_permittivity": 4.31, "static_permittivity": 10.5, "mean_longitudinal_optical_phonon_meV": 70}, "masses_of_one_band_and_valley_in_HSE06": {"electron": {"density_of_states": 0.22, "harmonic_mean": 0.22}, "hole": {"density_of_states": 5.0, "harmonic_mean": 4.4}}}, "notes_on_the_results": {"notes_with_values_in_HSE06_unless_they_name_another_method": ["The search for starts, in HSE06 or r²SCAN, met a state well under its own lowest Mg_In–Ti_In(+1), at this charge or another, in which the host had rearranged further or another defect had formed. That state wasn't taken as a start.", "This Mg_In–Ti_In(0) lies 0.04 eV above the lowest that was found at that charge. The level between the two charges' lowest states is at 0.45 eV from the valence band's edge.", "In r²SCAN the level lies outside the gap, so one of the two charges would give up its carrier to a band.", "With no defect, this host traps two holes in HSE06 as an O–O bond, and this level is little deeper than that, if at all. "]}, "run_times": ["HSE06 relaxation and search for lower electronic states in our DFT code, 3 runs (160 atoms): 22 to 33 s each on one H100.", "HSE06 in our DFT code: both charges' relaxations, the points of both curves, and the searches for lower electronic states (160 atoms): 278 s on one H100.", "HSE06 relaxation of the perfect supercell, and band edges in the primitive cell, in our DFT code (160 atoms): 18 s on one H200.", "HSE06 electron–phonon couplings with the band edges in our DFT code (160 atoms): 239 s on one H100.", "DD-r²SCAN in our DFT code: both charges' relaxations, the points of both curves, and the searches for lower electronic states (160 atoms): 384 s on one H100.", "DD-r²SCAN relaxation of the perfect supercell, and band edges in the primitive cell, in our DFT code (160 atoms): 17 s on one H100.", "HISS in our DFT code: both charges' relaxations, the points of both curves, and the searches for lower electronic states (160 atoms): 385 s on one H100.", "HISS relaxation of the perfect supercell, and band edges in the primitive cell, in our DFT code (160 atoms): 38 s on one H200.", "r²SCAN in our DFT code: both charges' relaxations, the points of both curves, and the searches for lower electronic states (160 atoms): 1,085 s on 32 vCPUs (AMD EPYC 9755).", "r²SCAN relaxation of the perfect supercell, and band edges in the primitive cell, in our DFT code (160 atoms): 28 s on 32 vCPUs (AMD EPYC)."]}